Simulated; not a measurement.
{"what": "The least recoil energy that knocks H off a surface, as in sputtering and in the ion step of plasma atomic layer etching", "surface": "bare Si(100), with buckled dimers (p(2×2)), then modified (added HBr: 6 in the cell, or 5.1 per nm²)", "kick": "It's given to the H atom, along the outward normal.", "series": "Other records change the material, its ending, the modifier, its coverage, the kicked atoms or the angle.", "method": "Born–Oppenheimer molecular dynamics in plane-wave PAW DFT, with r²SCAN in VASP, a cutoff of 400 eV and no dipole correction. It has a shifted 2×2 mesh, Gaussian smearing of 0.08 eV, whose free energy it follows, and the PAW files Br, H and Si.", "search": "The kicked atoms are given one common velocity, and the rest start still, at 0 K. Velocity Verlet moves them on VASP's forces, with no thermostat and a time step that keeps each move under about 0.1 Å. As bonds stretch, the electrons are solved again from spin-polarised starts, and a lower state is taken. A trial near the threshold then goes back to about where that state became the lower. The energy that it still gains is added to the outward motion of the kicked atoms and their ligands. A trial ends once the leading atom has turned back, or has come clear, with whatever it carries, by 2.5 Å more than the covalent radii's sum and at least 4 Å, or by 0.8 Å less once it's over the whole slab and pulled by under 0.2 eV/Å. One that does neither in 1.6 ps or 700 steps, or that nears the slab's next image, counts as not leaving. One that is clear counts as leaving if it has energy to spare. That is its kinetic energy along the normal, less the binding that remains and the numerical drift of the total energy, of which a hot molecule, or one with atoms that weren't kicked, is charged only its rise's share. The binding comes from the slab and the fragment calculated apart, each neutral and as it stands. Kicks are tried until one that takes it off and one that doesn't lie within 6%. That assumes that a stronger kick never does less, which can fail where the atom runs into others or can take them with it. Where that seemed likely, a weaker kick was tried too.", "limits": "This is one site and one direction, and counts only the first flight. What leaves is taken to be neutral, and the electrons stay in their lowest state that was found. Their total spin is free to change, which a real flight may be too quick for, and would then cost more. There are no vibrations, which would spread the threshold, and no spin–orbit coupling, which would lower it for a heavy open-shell atom. It isn't the ion energy at which sputtering begins, since an ion passes on only part of its energy, and that has to be turned outwards.", "check_against_measurements": "Three thresholds in r²SCAN were checked against electron-beam damage. A threshold's largest part is the energy to free an atom, which was checked by 24 elements' cohesive energies, without zero-point or spin–orbit terms. In r²SCAN those are a mean of 0.36 eV (6%) off, and the differences between elements 0.51 eV (25%), of which 94% have the right sign. The three thresholds meet the marks that were set beforehand, but those differences miss theirs, of 20%, so a comparison between elemental solids is rough. Its bonds to other elements weren't checked.", "slab": "Br₆H₂₂Si₅₆, over 118 Å². The slab was cut from the bulk crystal, with 7 atomic layers and an H-capped back. The lowest 2 layers and their H are held. Of the surface before its modification: The p(2×2) buckling stands in for the real face's closely related c(4×2). The modified layer is the lowest, in r²SCAN+rVV10 in our DFT code, of those that learned potentials proposed after 12,170 trial structures. A plasma leaves a layer that is less ordered, and often thicker. Its lattice is r²SCAN+rVV10's, from our DFT code. Its free atoms were relaxed in r²SCAN in VASP, to a largest force of 0.02 eV/Å.", "threshold_in_r²SCAN": {"eV": 3.83, "between_eV": [3.727, 3.932], "found": "as the middle of those two kicks, to within 2.7%", "the_H_leaves_just_above_it_as": "H", "ratio_to_the_frozen_removal_energy": 1.07}, "the_kicked_atoms": {"about": "In r²SCAN, before the kick. Bonds are judged by distance, up to 1.25 times the covalent radii's sum, but none is counted between a compound's cations, and only one for an H on a non-metal. Bader's charges scatter by about 0.1 e between like atoms, and divide a bond between the host's own atoms unreliably.", "kicked_mass_Da": 1.0, "depth_of_the_H_under_the_highest_atom_Å": 1.07, "bonds_to_the_rest_Å": {"H–Si": [1.48]}, "Bader_charges_e": {"the_kicked_H": -0.6, "mean_of_the_atoms_that_hold_it": {"Si": 1.37}}, "the_slab's_gap_on_these_k_points_eV": 1.68}, "frozen_removal_energy": {"about": "The energy to take the kicked atoms far away with every atom frozen, theirs and the slab's, as single points on the r²SCAN structure. The slab and the free atoms are each neutral, and each the lowest that a few starting spins led to. The other methods start from r²SCAN's electronic states, and only rVV10 has long-range dispersion. Nothing relaxes, so it's more than a desorption energy.", "eV": {"r²SCAN": 3.58, "r²SCAN+rVV10": 3.6, "PBEsol": 3.61, "RPBE": 3.41, "HSE06": 3.57}, "the_methods": "agree that it costs energy", "spread_eV": 0.2, "spread_%_of_r²SCAN's": 5.6, "moments_in_r²SCAN_μB": {"free H": 1, "the slab that is left": 1.0}}, "trials_in_r²SCAN": [{"kick_eV": 3.727, "outcome": "the H turned back", "after_fs": 23, "steps_calculated": 33, "highest_rise_Å": 1.86, "gained_by_changes_of_spin_state_eV": 0.02, "drift_of_the_total_energy_%_of_the_kick": 0.0}, {"kick_eV": 3.932, "outcome": "H leaves", "after_fs": 104, "steps_calculated": 86, "highest_rise_Å": 4.29, "kinetic_energy_along_the_normal_eV": 0.08, "binding_that_remains_eV": 0.02, "spare_eV": 0.07, "gained_by_changes_of_spin_state_eV": 0.03, "drift_of_the_total_energy_%_of_the_kick": -0.2}, {"kick_eV": 4.148, "outcome": "H leaves", "after_fs": 19, "steps_calculated": 34, "highest_rise_Å": 2.53, "kinetic_energy_along_the_normal_eV": 0.22, "binding_that_remains_eV": 0.1, "spare_eV": 0.12, "gained_by_changes_of_spin_state_eV": 0.03, "drift_of_the_total_energy_%_of_the_kick": 0.1}, {"kick_eV": 5.316, "outcome": "H leaves", "after_fs": 11, "steps_calculated": 29, "highest_rise_Å": 2.42, "kinetic_energy_along_the_normal_eV": 1.55, "binding_that_remains_eV": 0.1, "spare_eV": 1.44, "gained_by_changes_of_spin_state_eV": 0.01, "drift_of_the_total_energy_%_of_the_kick": 0.1}], "the_slowest_flight_that_left": {"about": "In r²SCAN, after the kick of 3.932 eV. The rise, the kinetic energy and the pull are along the normal, for the centre of mass of the kicked atoms with any ligands that hung on them, less any that have broken away. Their moment is that within the PAW spheres, which hold only part of it.", "columns": ["fs", "rise_Å", "kinetic_energy_eV", "the_cell's_potential_energy_eV", "pull_back_eV_per_Å", "moment_μB"], "rows": [[2.04, 0.53, 3.05, 0.86, 2.69, 0.0], [4.53, 1.05, 1.58, 2.19, 2.78, 0.0], [8.01, 1.52, 0.59, 3.0, 1.3, 0.29], [14.46, 2.01, 0.15, 3.38, 0.59, 0.34], [54.9, 2.51, 0.01, 3.66, -0.18, 0.33], [72.96, 3.03, 0.08, 3.67, -0.05, 0.34], [84.98, 3.52, 0.09, 3.66, 0.0, 0.37], [96.96, 4.01, 0.08, 3.63, 0.02, 0.38]], "hardest_pull_eV_per_Å": 2.91, "at_a_rise_of_Å": 0.8, "as_H_comes_clear": {"angle_from_the_normal_deg": 40, "kinetic_energy_of_its_sideways_motion_eV": 0.06, "kinetic_energy_of_the_slab_eV": 0.17, "largest_move_of_an_atom_of_the_slab_Å": 1.63}}, "least_energy_of_a_particle_that_could_give_the_kick": {"about": "By the kinematics of one elastic head-on collision, from the r²SCAN threshold. They hold only for one direct hit from behind the atom, as by an electron that has crossed a thin foil, and aren't thresholds for a plasma's ions.", "an_ion_eV": {"He": 5.96, "Ne": 21.1, "Ar": 39.9, "Kr": 81.5, "Xe": 127.0}, "an_electron_keV": 1.76}, "tests_of_the_method": {"The frozen removal energy in r²SCAN on a Γ-centred 3×3 mesh": {"eV": 3.58, "difference_eV": 0.0, "difference_%": 0.0}}, "structure": {"about": "In Å, with atoms counted from 0.", "cell": [[10.872, 0.0, 0.0], [0.0, 10.872, 0.0], [0.0, 0.0, 25.1]], "symbols": ["Si", "Si", "Si", "Si", "Si", "Si", "Si", "Si", "Si", "Si", "Si", "Si", "Si", "Si", "Si", "Si", "H", "H", "H", "H", "H", "H", "H", "H", "H", "H", "H", "H", "H", "H", "H", "H", "Si", "Si", "Si", "Si", "Si", "Si", "Si", "Si", "Si", "Si", "Si", "Si", "Si", "Si", "Si", "Si", "Si", "Si", "Si", "Si", "Si", "Si", "Si", "Si", "Si", "Si", "Si", "Si", "Si", "Si", "Si", "Si", "Si", "Si", "Si", "Si", "Si", "Si", "Si", "Si", "H", "Br", "H", "Br", "H", "Br", "H", "Br", "H", "H", "Br", "Br"], "positions": [[5.436, 5.436, 2.928], [8.154, 8.154, 2.928], [5.436, 0.0, 2.928], [8.154, 2.718, 2.928], [0.0, 5.436, 2.928], [2.718, 8.154, 2.928], [0.0, 0.0, 2.928], [2.718, 2.718, 2.928], [9.513, 6.795, 4.287], [1.359, 9.513, 4.287], [9.513, 1.359, 4.287], [1.359, 4.077, 4.287], [4.077, 6.795, 4.287], [6.795, 9.513, 4.287], [4.077, 1.359, 4.287], [6.795, 4.077, 4.287], [4.622, 4.638, 2.007], [6.25, 6.233, 2.007], [7.356, 7.339, 2.007], [8.951, 8.968, 2.007], [4.644, 10.056, 2.0], [6.227, 0.815, 2.0], [7.338, 1.927, 2.0], [8.969, 3.509, 2.0], [0.791, 6.251, 2.0], [10.08, 4.62, 2.0], [3.533, 8.945, 2.0], [1.903, 7.362, 2.0], [0.814, 0.798, 2.007], [10.057, 10.074, 2.007], [1.92, 1.904, 2.007], [3.515, 3.532, 2.007], [8.167, 5.431, 5.644], [0.02, 8.145, 5.646], [8.15, 0.016, 5.644], [10.851, 2.727, 5.646], [2.704, 5.441, 5.644], [5.435, 8.164, 5.641], [2.721, 10.856, 5.644], [5.436, 2.709, 5.641], [1.362, 6.79, 7.045], [4.082, 9.507, 7.026], [1.33, 1.336, 6.962], [4.053, 4.061, 6.97], [6.818, 6.812, 6.97], [9.541, 9.537, 6.962], [6.789, 1.365, 7.026], [9.509, 4.082, 7.045], [0.0, 5.436, 8.429], [2.745, 8.138, 8.41], [0.0, 0.001, 8.363], [2.676, 2.678, 8.299], [5.435, 5.437, 8.269], [8.195, 8.195, 8.299], [5.435, 10.872, 8.394], [8.125, 2.734, 8.41], [4.136, 6.733, 9.739], [6.827, 9.484, 9.698], [4.043, 1.389, 9.699], [6.734, 4.139, 9.739], [9.462, 6.84, 9.743], [1.379, 9.538, 9.719], [9.491, 1.335, 9.719], [1.409, 4.033, 9.743], [3.231, 4.922, 10.951], [5.943, 7.676, 10.928], [2.779, -0.027, 11.064], [4.928, 3.196, 10.928], [7.639, 5.951, 10.951], [11.147, 7.908, 10.991], [8.092, 10.899, 11.064], [-0.276, 2.964, 10.991], [12.156, 6.824, 11.094], [0.077, 2.393, 13.115], [7.163, 11.802, 11.787], [5.565, 8.255, 13.055], [3.708, -0.931, 11.786], [2.755, 5.405, 13.077], [1.983, 0.748, 12.044], [8.117, 5.468, 13.077], [8.888, 10.124, 12.043], [-1.284, 4.049, 11.094], [10.793, 8.479, 13.115], [5.307, 13.489, 13.054]], "held_atoms": [0, 1, 2, 3, 4, 5, 6, 7, 8, 9, 10, 11, 12, 13, 14, 15, 16, 17, 18, 19, 20, 21, 22, 23, 24, 25, 26, 27, 28, 29, 30, 31], "kicked_atoms": [78], "direction_of_the_kick": [0, 0, 1], "moves_of_over_0.2_Å_by_the_end_of_the_trial_at_3.932_eV": {"H 76": [-1.04, 1.0, 0.76], "H 78": [3.79, -3.64, 4.29]}}, "run_times": ["r²SCAN relaxation in VASP (84 atoms): 275 s on 32 vCPUs (AMD EPYC).", "single point in VASP (r²SCAN), 7 runs (83 to 84 atoms): 67 to 330 s each on 32 vCPUs (AMD EPYC, Intel Xeon).", "single points of a free atom or molecule in VASP, in several spin states (r²SCAN) (1 atoms): 19 s on 16 vCPUs (Intel Xeon).", "a leg of a r²SCAN trajectory in VASP, 5 runs (84 atoms): 1,350 to 4,563 s each on 32 vCPUs (AMD EPYC, Intel Xeon).", "single points in VASP (r²SCAN, r²SCAN+rVV10, PBEsol, RPBE), 2 runs (83 to 84 atoms): 146 to 334 s each on 32 vCPUs (AMD EPYC, Intel Xeon).", "single points of a free atom or molecule in VASP, in several spin states (r²SCAN, r²SCAN+rVV10, PBEsol, RPBE) (1 atoms): 44 s on 16 vCPUs (Intel Xeon).", "r²SCAN single point in VASP, with Bader's charges by critic2 (84 atoms): 91 s on 32 vCPUs (Intel Xeon).", "single points in VASP (r²SCAN, HSE06), 2 runs (83 to 84 atoms): 829 to 1,096 s each on 32 vCPUs (AMD EPYC).", "single points of a free atom or molecule in VASP, in several spin states (r²SCAN, HSE06) (1 atoms): 64 s on 16 vCPUs (AMD EPYC)."]}